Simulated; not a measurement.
{"formula": "CdIr2Se4", "space_group": "Fd-3m", "property": "Mössbauer parameters", "of": {"nucleus": "193Ir"}, "method": {"name": "r²SCAN", "program": "dft", "known_error": "These runs use's own PAW data, which differ from the ground state's."}, "notes": ["Spin–orbit coupling is left out, which can move the gradients at and beside Ir. In our tests it moved some heavy elements' by next to nothing, and Bi's in Bi₂Se₃ by over half."], "values": {"sites": {"Ir": {"isomer_shift_mm_per_s": -0.72, "quadrupole_splitting_mm_per_s": -1.82, "Vzz_1e21_V_per_m2": -11.8, "asymmetry": 0, "Vzz_axis": "along ⟨111⟩"}}}, "structure": {"origin_choice": 2, "cell": {"a": 10.727}, "sites": [["Cd", "8a", 0.125, 0.125, 0.125], ["Ir", "16d", 0.5, 0.5, 0.5], ["Se", "32e", 0.2679, 0.2679, 0.2679]], "relaxed_in": "r²SCAN", "starting_structure": "a calculated one from the Open Quantum Materials Database"}, "ground_state": {"method": "r²SCAN", "program": "dft", "energy_above_hull_meV_per_atom": 11, "magnetic_order": "none"}, "notes_on_the_results": {"notes": ["The parameters are for atoms at rest. Velocities are for the γ ray of 73 keV. The splitting has the sign of eQVzz, for the ground level's tabulated quadrupole moment Q of +751 mb (Stone, IAEA, INDC(NDS)-0833, 2021).", "By Löwdin's projections in the DFT code, Ir's d orbitals hold 7.93 electrons, and dxy + dx²−y² − (dxz + dyz)/2 − dz² is +0.04, with z along the axis of Vzz. These counts move charge from anions to cations, so they compare only between sites with like neighbours, and to about 0.03 electron. A positive imbalance makes Vzz more positive, but uneven p orbitals, which aren't counted, often outweigh it.", "The isomer shift is against Ir metal, from the density at the nucleus by a straight line that is fitted to the measured shifts of 7 sites. So few sites make the known error itself unsure, and five of them are complex ions, which we calculated in salts of our own choice.", "The remaining notes are on the crystal's structure and ground state.", "At its size, the gap in r²SCAN is typically 20 to 40% too narrow, by our tests, and can be under half the real one."]}, "run_times": {"this_property": ["r²SCAN single point with electric field gradients (14 atoms, 5×5×5 k-mesh): 24 s on 4 vCPUs (Intel Xeon).", "r²SCAN single point (14 atoms, 5×5×5 k-mesh): 26 s on 4 vCPUs (Intel Xeon).", "Together these used 3.3 vCPU-minutes."]}}